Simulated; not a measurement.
{"formula": "Ti2TaZnC", "space_group": "P4/mmm", "property": "optical response and colour of a metal", "method": {"name": "r²SCAN", "program": "dft", "known_error": "In our tests on 21 metals, its reflectance near 633 nm missed the measured one by 4 percentage points in the median, but by 19 to 28 in copper, TiN and AuAl₂, and in an earlier test by 38 in VN."}, "notes": ["The spectrum is that of independent particles, without local fields or spin–orbit coupling. The free electrons' damping isn't calculated, but taken as 0.1 eV. The transitions between bands are smeared by 0.1 eV, and their lifetimes, which would smooth peaks and dips, are left out.", "A reflectance is a flat surface's at normal incidence, and the colour is that of its mirror reflection in daylight. They and ε are means over polarisations. The film is free-standing and has that mean ε, and the sunlight is AM1.5G. The sphere is far smaller than the wavelength, and a value for a range is a mean over photon energy.", "The lowest plasmon is taken as the first energy at which ε₁ rises through zero with an ε₂ under 2, or under 5 if that zero is sharp. The strongest peak of energy loss can lie far higher. Over 8 eV ε₁ often grazes zero, so the plasmon can be many eV wide, and another zero could have counted. Its energy hasn't been tested against measurement."], "structure": {"cell": {"a": 4.14, "c": 4.252}, "sites": [["Ti", "2e", 0, 0.5, 0.5], ["Ta", "1a", 0, 0, 0], ["Zn", "1c", 0.5, 0.5, 0], ["C", "1b", 0, 0, 0.5]], "relaxed_in": "r²SCAN", "starting_structure": "a calculated one from the Alexandria database"}, "values": {"unscreened_plasma_energy_of_free_electrons_eV": 3.15, "least_unscreened_plasma_energy_over_polarisations_eV": 3.0, "polarisation_of_plasmon_and_onset": "along c", "lowest_plasmon_eV": 10.14, "interband_onset_eV": null, "reflectance_percent": {"450 nm": 59, "550 nm": 52, "633 nm": 51, "650 nm": 50}, "permittivity_at_633_nm": {"ε1": 14, "ε2": 23}, "interband_ε2": {"0.5 eV": 17, "0.75 eV": 22, "1 eV": 20, "1.25 eV": 19, "1.5 eV": 21, "2 eV": 23, "3 eV": 15, "5 eV": 8.7}, "colour_CIELAB": {"L*": 78, "a*": 1, "b*": -5, "C*": 5}, "sunlight_absorbed_by_an_opaque_piece_percent": 48, "daylight_through_a_10_nm_film_percent": 17, "width_of_hyperbolic_range_eV": 0.0, "absorption_of_a_small_sphere_in_water_um2_per_um3": {"400 to 700 nm": 11, "700 to 1350 nm": 4.1}, "mean_interband_ε2_from_800_to_2500_nm": 20}, "ground_state": {"method": "r²SCAN", "program": "dft", "energy_above_hull_meV_per_atom": 122, "magnetic_order": "none"}, "notes_on_the_results": {"notes": ["The free electrons' plasma energy is 3.15 eV (3.0 across c and 3.4 along c). The plasmon is given for light polarised along c, where the crystal conducts best. That polarisation's ε₁ first rises through zero at 0.54 eV, but with an ε₂ of 27 that is too damped to count as a plasmon. The lowest zero that is sharp, or has little loss, is the plasmon at 10.14 eV.", "Up to 8 eV, the mean ε₂ of the transitions between bands has local peaks of 22 at 0.8 eV, 30 at 2.5 eV, 11 at 5.5 eV and 13 at 6.4 eV. For light polarised along c, the ε₂ of the transitions between bands is already over 1 at 0.3 eV, the lowest energy that is looked at, so no onset is given. A clear window, in which it stays under 1 just above the plasmon, is looked for only where the plasmon lies under 5 eV.", "Between 0.5 and 5 eV, a small sphere of it in water absorbs with its most prominent peak at 4.13 eV, where its cross-section for each volume is 65 μm² per μm³ and ε is −2.3 + 5.6i for the polarisation that absorbs most. The sphere's plasmon needs ε₁ near −3.5 and a small ε₂.", "From 5.53 eV to 5.90 eV, ε₁ is negative for one polarisation and positive for another, and that is the widest of several such stretches. But to count as hyperbolic it has to be larger in size than ε₂ in both, and no such range is 0.05 eV wide. Within that stretch it comes nearest at 5.73 eV, where ε is −1.9 + 9.8i across c and 2.0 + 10i along c."]}, "run_times": {"this_property": ["r²SCAN single point with independent-particle optics (5 atoms, 810 k-points, 405-point k-mesh for the optics, 65 bands, k·p interpolation between the k-points): 26 s on 4 vCPUs (AMD EPYC)."]}}